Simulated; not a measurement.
{"formula": "Rh3InSnS2", "space_group": "R-3m", "property": "Bader charges", "method": {"name": "r²SCAN, with Bader's analysis of the density", "program": "our DFT code", "known_error": "In our tests on over 100 crystals, our DFT code's and VASP's mean charges of an element differed by 0.01 e in the median, and by about 0.3 e at most, in perchlorates, where our DFT code's match a calculation with all the electrons."}, "notes": ["A Bader charge is not an oxidation state: in a salt it's usually smaller, and in an alloy it also counts how the atoms share the space.", "Our own script averages the atoms' charges, and gives any maximum of the density on a bond between two like atoms of a non-metal or metalloid to those atoms.", "Electrons between the atoms, as in an electride, count as an atom's unless the density has a maximum there.", "The values leave out spin–orbit coupling."], "structure": {"cell": {"a": 5.69, "c": 13.319}, "sites": [["Rh", "9d", 0.5, 0, 0.5], ["In", "3b", 0, 0, 0.5], ["Sn", "3a", 0, 0, 0], ["S", "6c", 0, 0, 0.2857]], "relaxed_in": "r²SCAN", "starting_structure": "a calculated one, made by putting other elements into a structure from the Materials Project or the Crystallography Open Database and relaxing it with the learned potential PET-OMat"}, "values": {"mean_charges_e": {"Rh": -0.19, "In": 0.88, "Sn": 0.83, "S": -0.57}, "mean_basin_volumes_Å3": {"Rh": 16.8, "In": 17.3, "Sn": 18.9, "S": 18.9}}, "ground_state": {"method": "r²SCAN", "program": "our DFT code", "energy_above_hull_meV_per_atom": 16, "magnetic_order": "none"}, "notes_on_the_results": {"notes": ["The remaining notes are on the crystal's structure and ground state.", "The crystal lies 16 meV per atom above another structure of this formula, one from OQMD in space group R-3m too but with its atoms arranged differently."]}, "run_times": {"this_property": ["Our DFT code, r²SCAN single point with Bader charges (7 atoms, 9×9×9 k-mesh): 13 s on 4 vCPUs (AMD EPYC)."]}}